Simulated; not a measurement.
{"formula": "YMgScSe4", "space_group": "Imma", "property": "electronic permittivity and Born charges", "method": {"name": "HSE06 perturbation theory, with the ions held, on the structure from r²SCAN+rVV10", "program": "dft", "known_error": "In our tests of HSE06 on 19 crystals without moments, the electronic permittivity was typically 2% from the measured one, and at worst 35% too low."}, "notes": ["The indices and the reflectance, at normal incidence, hold well below the gap and above the vibrations, and the polarisability is by Clausius and Mossotti's relation. A single permittivity is a mean over directions, and the single index and the reflectance follow from the mean electronic permittivity. The principal indices are listed lowest first, and the birefringence is their spread.", "Tensors have x along a and y in the plane of a and b, and a Born tensor is that of the atom at its site's listed position, with a row for each direction of the field. An element's sites are numbered in the structure's order.", "The structure's stability wasn't tested in HSE06.", "The remaining notes are on the crystal's structure and ground state.", "The gap in r²SCAN+rVV10 is typically 20 to 30% too narrow, by our tests."], "caution": "Some of these results are doubtful; see the notes after them.", "structure": {"cell": {"a": 7.972, "b": 8.092, "c": 11.37}, "sites": [["Y", "4a", 0, 0, 0], ["Mg", "4e", 0, 0.25, 0.6267], ["Sc", "4c", 0.25, 0.25, 0.25], ["Se", "8h", 0, 0.0191, 0.2497], ["Se", "8i", 0.2468, 0.25, 0.0117]], "relaxed_in": "r²SCAN+rVV10", "starting_structure": "a calculated one from the Alexandria database"}, "values": {"electronic_permittivity": 5.8, "refractive_index": 2.41, "principal_refractive_indices": [2.386, 2.409, 2.431], "birefringence": 0.045, "reflectance_below_the_gap": 0.171, "electronic_polarisability_Å3_per_formula_unit": 26.9, "electronic_permittivity_tensor": [[5.91, 0, 0], [0, 5.69, 0], [0, 0, 5.8]], "born_charges_e": [{"site": "Y", "mean": 3.49, "tensor": [[2.95, 0, 0], [0, 4.05, 1.15], [0, 1.23, 3.47]]}, {"site": "Mg", "mean": 2.44, "tensor": [[2.29, 0, 0], [0, 2.58, 0], [0, 0, 2.45]]}, {"site": "Sc", "mean": 3.44, "tensor": [[4.23, 0, 0.76], [0, 2.6, 0], [0.71, 0, 3.48]]}, {"site": "Se1", "mean": -2.34, "tensor": [[-2.39, 0, 0], [0, -2.48, 0.09], [0, 0.12, -2.16]]}, {"site": "Se2", "mean": -2.34, "tensor": [[-2.34, 0, 0.11], [0, -2.14, 0], [0.07, 0, -2.54]]}]}, "ground_state": {"method": "r²SCAN+rVV10", "program": "dft", "energy_above_hull_meV_per_atom": 13, "magnetic_order": "none"}, "notes_on_the_results": {"notes": ["Those differ slightly, which adds to the error of any difference between the runs, and can by itself fail a check.", "The field's k-mesh was a little too coarse. So HSE06's response is corrected by two thirds of the change that r²SCAN shows from that mesh to a converged one, since HSE06's electronic permittivity changed by about that share in our tests. Uncorrected, the mean electronic permittivity is 5.66."]}, "run_times": {"this_property": ["HSE06 single point (14 atoms, 16 k-points): 14 s on 16 vCPUs (AMD EPYC).", "HSE06 DFPT permittivity and Born charges with their ground state (14 atoms, 16 k-points): 13 min on 32 vCPUs (AMD EPYC).", "r²SCAN DFPT permittivity and Born charges with their ground state (14 atoms, 16 k-points): 1.8 min on 16 vCPUs (AMD EPYC).", "r²SCAN DFPT permittivity and Born charges with their ground state (14 atoms, 48 k-points, further k-points of its own for the field's response): 52 s on 16 vCPUs (AMD EPYC).", "Together these used 7.4 vCPU-hours."]}}